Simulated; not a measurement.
{"formula": "HfFeGe", "space_group": "P-62m", "property": "surface energy and work function", "of": {"face": "(0 0 0 1)", "terminations": ["Hf3Ge, with Fe3Ge2 at 1.80 Å beneath it as cut", "Fe3Ge2, with Hf3Ge at 1.80 Å beneath it as cut"]}, "method": {"name": "r²SCAN on a slab", "program": "dft", "known_error": "In our r²SCAN tests on four faces of Fe and Ni, work functions were 0.25 to 1.0 eV too low, and Fe's mean surface energy matched measurement; other magnets' are untested."}, "notes": ["The slab was started in the crystal's magnetic order, and no other was tried at the face.", "The surface stress is rough: in our test on one face of a metal, it went from 0.8 to 1.9 N/m with the mesh and the thickness.", "The moments are sizes, for each element's outermost atoms, however deep those lie. Each is within a sphere whose radius is about 0.4 of its atom's shortest bond, so a change in that bond at the face changes the value by that alone.", "The cut breaks 23.2 Hf–Fe (2.91 to 3.01 Å), 15.4 Hf–Ge (2.71 to 2.72 Å), 7.7 Fe–Ge (2.46 Å) and 5.1 Hf–Hf (3.61 Å) bonds per nm², for the two new faces together.", "The slab's two sides differ, so its energy and stress are their means, and any pair of numbers is in the order of the terminations.", "The slab is bare and stoichiometric. A learned potential (PET-OMat) chose its cut and starting positions, from which r²SCAN relaxed it, with its middle held. A reconstruction may have been missed, and no other thickness was tried.", "The values leave out spin–orbit coupling.", "The remaining notes are on the crystal's structure and ground state.", "A real form can lie above another if it is made at high pressure or temperature. DFT can also misrank two forms, as r²SCAN puts rutile above anatase, and hcp Co above bcc.", "r²SCAN puts the magnetic metals Cr, Fe and Co too low in energy beside many of their compounds, so one that has been made can seem unstable, most of all where that element is among its competing phases.", "r²SCAN can give a metal moments that are too large, or that the real one lacks, and can choose the wrong order."], "caution": "The crystal's structure or ground state is in some doubt; see the notes after the results.", "values": {"mean_surface_energy_J_per_m2": 2.18, "work_function_eV": [3.89, 4.37], "mean_tensile_surface_stress_averaged_over_directions_N_per_m": 1.4, "outer_atoms_move_out_from_slab_middle_A": [{"Hf": -0.1, "Ge": 0.15}, {"Fe": -0.12, "Ge": 0.11}], "moment_within_spheres_of_topmost_atoms_μB": [{"Fe": 2.25}, {"Fe": 2.78}], "their_moment_within_spheres_in_the_crystal_μB": [{"Fe": 2.23}, {"Fe": 2.23}]}, "structure": {"cell": {"a": 6.698, "c": 3.609}, "sites": [["Hf", "3f", 0.4088, 0, 0], ["Fe", "3g", 0.7507, 0, 0.5], ["Ge", "1a", 0, 0, 0], ["Ge", "2d", "1/3", "2/3", 0.5]], "relaxed_in": "r²SCAN", "starting_structure": "a calculated one from the Materials Project", "slab": {"atoms": 27, "thickness_A": 10.8, "surface_cell": {"a": 6.69, "b": 6.69, "gamma": 60.2}}}, "ground_state": {"method": "r²SCAN", "program": "dft", "energy_above_hull_meV_per_atom": 21, "magnetic_order": "ferrimagnetic", "kind_of_order_is_decided_in_this_method": false}, "notes_on_the_results": {"notes": ["The remaining notes are on the crystal's structure and ground state.", "The crystal lies 21 meV per atom above another structure of this formula, one from our own calculations in space group Pnma.", "The magnetic order is undecided, since most of the net moment is that of Fe spins, alone or in chains or layers, on which the other spins' couplings largely cancel, and no order was obtained that differs only in that these alternate.", "A non-collinear magnetic order, of which none was calculated, is likely to be lower.", "In its magnetic order, a distortion shifts atoms by up to 0.01 Å, which is averaged out in the structure that is given."]}, "run_times": {"this_property": ["The learned potential PET-OMat, first guess at the structure, which DFT may not use (9 atoms): 10 s on 4 vCPUs (Intel Xeon).", "The learned potential PET-OMat, screening and relaxations of candidate slabs, 3 runs (at most 96 atoms): from 40 s (1 face) to 4.0 min (10 faces) on 16 vCPUs (AMD EPYC), summing to 5.6 min.", "r²SCAN relaxation in a fixed cell, 3 runs (spin-polarised, cell with vacuum): from 85 s (18 atoms, 60 k-points, 6 steps) to 10 min (45 atoms, 25 k-points, 7 steps) on 16 vCPUs (AMD EPYC), summing to 13 min.", "r²SCAN single point, 6 runs (spin-polarised): from 55 s (9 atoms, 1,458 k-points) to 7.5 min (45 atoms, 64 k-points, cell with vacuum) on 16 vCPUs (AMD EPYC), summing to 17 min.", "Together these used 9.5 vCPU-hours.", "These runs were for 3 cuts of its faces together."]}}